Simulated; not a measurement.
{"formula": "Hf2RhCu", "space_group": "P4/mmm", "property": "optical response and colour of a metal", "method": {"name": "r²SCAN", "program": "dft", "known_error": "In our tests on 21 metals, its reflectance near 633 nm missed the measured one by 4 percentage points in the median, but by 19 to 28 in copper, TiN and AuAl₂, and in an earlier test by 38 in VN."}, "notes": ["The spectrum is that of independent particles, without local fields or spin–orbit coupling. The free electrons' damping isn't calculated, but taken as 0.1 eV. The transitions between bands are smeared by 0.1 eV, and their lifetimes, which would smooth peaks and dips, are left out.", "A reflectance is a flat surface's at normal incidence, and the colour is that of its mirror reflection in daylight. They and ε are means over polarisations. The film is free-standing and has that mean ε, and the sunlight is AM1.5G. The sphere is far smaller than the wavelength, and a value for a range is a mean over photon energy.", "r²SCAN puts the filled d bands of Cu too high, so any transitions from them begin too low, in a true metal by some tenths of an eV.", "The lowest plasmon is taken as the first energy at which ε₁ rises through zero with an ε₂ under 2, or under 5 if that zero is sharp. The strongest peak of energy loss can lie far higher. Over 8 eV ε₁ often grazes zero, so the plasmon can be many eV wide, and another zero could have counted. Its energy hasn't been tested against measurement."], "structure": {"cell": {"a": 4.591, "c": 3.226}, "sites": [["Hf", "2e", 0, 0.5, 0.5], ["Rh", "1a", 0, 0, 0], ["Cu", "1c", 0.5, 0.5, 0]], "relaxed_in": "r²SCAN", "starting_structure": "a calculated one from the Alexandria database"}, "values": {"unscreened_plasma_energy_of_free_electrons_eV": 5.14, "least_unscreened_plasma_energy_over_polarisations_eV": 4.67, "polarisation_of_plasmon_and_onset": "along c", "lowest_plasmon_eV": 13.07, "interband_onset_eV": null, "reflectance_percent": {"450 nm": 40, "550 nm": 49, "633 nm": 59, "650 nm": 60}, "permittivity_at_633_nm": {"ε1": -6.6, "ε2": 14}, "interband_ε2": {"0.5 eV": 52, "0.75 eV": 42, "1 eV": 34, "1.25 eV": 23, "1.5 eV": 20, "2 eV": 13, "3 eV": 9.0, "5 eV": 12}, "plasmonic_quality_−ε1/ε2_at_633_nm": 0.46, "colour_CIELAB": {"L*": 76, "a*": 4, "b*": 11, "C*": 12}, "sunlight_absorbed_by_an_opaque_piece_percent": 40, "daylight_through_a_10_nm_film_percent": 37, "width_of_hyperbolic_range_eV": 0.0, "absorption_of_a_small_sphere_in_water_um2_per_um3": {"400 to 700 nm": 21, "700 to 1350 nm": 5.7}, "mean_interband_ε2_from_800_to_2500_nm": 33}, "ground_state": {"method": "r²SCAN", "program": "dft", "energy_above_hull_meV_per_atom": 61, "magnetic_order": "none"}, "notes_on_the_results": {"notes": ["The free electrons' plasma energy is 5.14 eV (4.7 across c and 6.0 along c). The plasmon is given for light polarised along c, where the crystal conducts best. That polarisation's ε₁ first rises through zero at 2.21 eV, but with an ε₂ of 9.5 that is too damped to count as a plasmon. The lowest zero that is sharp, or has little loss, is the plasmon at 13.07 eV.", "Up to 8 eV, the mean ε₂ of the transitions between bands has a local peak of 14 at 4.5 eV. For light polarised along c, the ε₂ of the transitions between bands is already over 1 at 0.3 eV, the lowest energy that is looked at, so no onset is given. A clear window, in which it stays under 1 just above the plasmon, is looked for only where the plasmon lies under 5 eV.", "At 633 nm, depending on the polarisation, it reflects 62% across c and 52% along c, a contrast of 10 points.", "The absorption of a small sphere of it in water has no strong, clear peak between 0.5 and 5 eV. The sphere's plasmon needs ε₁ near −3.5 and a small ε₂.", "From 2.22 eV to 2.64 eV, ε₁ is negative for one polarisation and positive for another, and that is the widest of several such stretches. But to count as hyperbolic it has to be larger in size than ε₂ in both, and no such range is 0.05 eV wide. Within that stretch it comes nearest at 2.41 eV, where ε is −2.2 + 9.6i across c and 2.3 + 9.5i along c."]}, "run_times": {"this_property": ["r²SCAN single point with independent-particle optics (4 atoms, 882 k-points, 441-point k-mesh for the optics, 82 bands, k·p interpolation between the k-points): 44 s on 4 vCPUs (AMD EPYC)."]}}